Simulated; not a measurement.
{"formula": "Li2CrZrS4", "space_group": "P2/m", "property": "magnetocrystalline anisotropy and orbital moments", "method": {"name": "r²SCAN with spin–orbit coupling, in the projected form, by second variation, summed by tetrahedra", "program": "dft", "known_error": "On 20 ferromagnetic metals in our tests, given their measured structures and orders, it had the measured easy direction for 16 and the anisotropy constant within a factor of two for 10, but another order can reverse its sign. r²SCAN has no unique form for spins that can tilt. On 60 random magnets with small cells, in the DFT code but with smearing, older PAW data and coarser k-meshes, the spin–orbit part in its multicollinear form, which we trust less, differed from the projected form's by a median of 21%, and had the other sign for 6. In the projected form, second variation came within 10% of self-consistent runs for 56 of the 58 of those that had both."}, "notes": ["The anisotropy field is 2K/M, the magnetic hardness is √(K/μ₀M²), and the bound on the energy product is for a coercivity as large as that field.", "The anisotropy is for 0 K, and includes the dipolar energy. We haven't tested the orbital moments against measurements.", "The remaining notes are on the crystal's structure and ground state.", "Without a U, r²SCAN can turn an insulating sulfide or selenide with moments into a metal, as r²SCAN did GaV₄S₈ in our tests, though most such metals had no gap in HSE06 either.", "r²SCAN can give a metal moments that are too large, or that the real one lacks, and can choose the wrong order."], "values": {"anisotropy_constant_MJ_per_m3": 0.02, "anisotropy_energy_meV_per_magnetic_atom": 0.017, "easy_axis": "[1 0 0.62]", "hard_axis": "[−0.41 0 1]", "direction_is_clear_of_the_k_point_error": true, "anisotropy_field_T": 0.17, "magnetic_hardness_parameter": 0.53, "bound_on_the_energy_product_kJ_per_m3": 17, "spin_magnetisation_T": 0.3, "orbital_moments_μB": {"spins along [1 0 0.62]": {"Cr": -0.021, "Zr": -0.003}, "spins along b": {"Cr": -0.02, "Zr": -0.001}}}, "structure": {"cell": {"a": 6.236, "b": 3.642, "c": 6.4, "beta": 108.32}, "sites": [["Li", "1a", 0, 0, 0], ["Li", "1e", 0.5, 0.5, 0], ["Cr", "1f", 0, 0.5, 0.5], ["Zr", "1g", 0.5, 0, 0.5], ["S", "2m", 0.2403, 0, 0.7364], ["S", "2n", 0.2409, 0.5, 0.2607]], "relaxed_in": "r²SCAN", "starting_structure": "a calculated one from the Alexandria database"}, "ground_state": {"method": "r²SCAN", "program": "dft", "energy_above_hull_meV_per_atom": 39, "magnetic_order": "ferromagnetic"}, "notes_on_the_results": {"notes": ["Spin–orbit coupling is added to the collinear state by second variation. In r²SCAN the spin moments within atomic spheres are Cr 3.17 μB.", "The easiest direction is [1 0 0.62]. Spins along b cost 0.0172 meV per magnetic atom more, and along [−0.41 0 1], the hardest, 0.2339. The barrier between the first two is K = 0.0200 MJ/m³, to within about 0.0038 from the k-points and how they are summed.", "In meV per magnetic atom, the energy along b less that along [1 0 0.62] is made of +0.044 from spin–orbit coupling in second variation with smearing, +0.006 from removing the smearing and −0.033 from the dipolar fields between the atoms (without a sample's shape). Half the change in each element's spin–orbit energy is Li +0.000, Cr +0.015, Zr +0.029, S −0.001. That splits what two elements cause together equally between them, and would add up to the first part if second order were exact.", "Orbital moments are means over a site's atoms, projected on orthogonalised (Löwdin) atomic orbitals, in second variation, and positive where parallel to the atom's spin.", "The dipolar part is summed over the spin density of the run without spin–orbit coupling. It leaves out each atom's field on itself, taking an atom to be all the points that lie nearest to it.", "In its projected form, r²SCAN sees the spin density only along the direction that is being tested, so a tilt of the spins away from that direction has no exchange field.", "The finest k-mesh has 2,000 points. The directions' energies are summed on it by tetrahedra, which have no smearing but converge more slowly with the k-mesh. The density, the spin and orbital moments and the elements' shares have a Gaussian smearing of 0.1 eV. The PAW data and the cutoff, of 528 eV, are the defaults of the DFT code."]}, "run_times": {"this_property": ["r²SCAN single point (8 atoms, 250 k-points, spin-polarised): 42 s on 4 vCPUs (Intel Xeon).", "NumPy and SciPy, dipolar sum over the spin density: 6 s on 4 vCPUs (Intel Xeon).", "r²SCAN single point with force-theorem magnetic anisotropy, continued from the converged state (8 atoms, 250 k-points, 2,000-point k-mesh for the non-self-consistent bands, spin-polarised): 6.1 min on 4 vCPUs (Intel Xeon).", "Together these used 28 vCPU-minutes."]}}